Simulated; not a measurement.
{"formula": "Sr2MnPdO6", "space_group": "R-3", "property": "electronic permittivity and Born charges", "method": {"name": "HSE06 perturbation theory, with the ions held, on the structure from r²SCAN+U (U = 1.7 eV on Mn), in its magnetic order", "program": "dft", "known_error": "In our tests of HSE06 on 15 magnetic insulators, beside four in which it gave no value or didn't finish, the electronic permittivity was typically 6% from the measured one, and no crystal's mean error was much over 10%, except in two compounds of Eu, whose values were 20 and 51% too high."}, "notes": ["The indices and the reflectance, at normal incidence, hold well below the gap and above the vibrations, and the polarisability is by Clausius and Mossotti's relation. A single permittivity is a mean over directions, and the single index and the reflectance follow from the mean electronic permittivity. The principal indices are listed lowest first, and the birefringence is their spread.", "Tensors have x along a and y in the plane of a and b, and a Born tensor is that of the atom at its site's listed position, with a row for each direction of the field.", "The structure's stability wasn't tested in HSE06.", "The remaining notes are on the crystal's structure and ground state.", "In our tests on oxides, the gap in r²SCAN with a U missed measured ones by 0.5 eV on average, and was about as often too wide as too narrow.", "r²SCAN+U can choose the wrong magnetic order, or give one to a crystal that really has none."], "caution": "Some of these results are doubtful; see the notes after them.", "structure": {"cell": {"a": 5.54, "c": 13.202}, "sites": [["Sr", "6c", 0, 0, 0.2501], ["Mn", "3a", 0, 0, 0], ["Pd", "3b", 0, 0, 0.5], ["O", "18f", 0.0092, 0.4493, 0.7482]], "relaxed_in": "r²SCAN+U (U = 1.7 eV on Mn)", "starting_structure": "a calculated one from the Alexandria database"}, "values": {"electronic_permittivity": 11.3, "refractive_index": 3.35, "principal_refractive_indices": [3.287, 3.387, 3.387], "birefringence": 0.1, "reflectance_below_the_gap": 0.292, "electronic_polarisability_Å3_per_formula_unit": 21.6, "electronic_permittivity_tensor": [[11.5, 0, 0], [0, 11.5, 0], [0, 0, 10.8]], "born_charges_e": [{"site": "Sr", "mean": 2.51, "tensor": [[2.55, -0.05, 0], [0.05, 2.55, 0], [0, 0, 2.41]]}, {"site": "Mn", "mean": 8.88, "tensor": [[9.04, 2.86, 0], [-2.86, 9.04, 0], [0, 0, 8.55]]}, {"site": "Pd", "mean": 6.22, "tensor": [[6.42, -2.19, 0], [2.19, 6.42, 0], [0, 0, 5.81]]}, {"site": "O", "mean": -3.35, "tensor": [[-4.25, -1.73, 1.97], [-1.54, -2.6, 1.23], [2.06, 1.34, -3.2]]}]}, "ground_state": {"method": "r²SCAN+U", "program": "dft", "energy_above_hull_meV_per_atom": 64, "magnetic_order": "ferromagnetic"}, "notes_on_the_results": {"notes": ["Where the gap without exact exchange is narrow or closed, as it is here, HSE06's electronic permittivity can be far off."]}, "run_times": {"this_property": ["HSE06 single point (10 atoms, 4×4×4 k-mesh, spin-polarised): 59 s on 16 vCPUs (Intel Xeon).", "HSE06 DFPT permittivity and Born charges with their ground state (10 atoms, 4×4×4 k-mesh, 6×6×6 k-mesh for the field's response in a reduced basis, 10×10×10 k-mesh for the sum of the electric susceptibility, 3×3×3 k-mesh for the exact exchange in that response, spin-polarised): 11 min on 16 vCPUs (AMD EPYC).", "Together these used 3.1 vCPU-hours."]}}